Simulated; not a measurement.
{"formula": "AlCr3VSe8", "space_group": "R3m", "property": "infrared spectrum", "method": {"name": "r²SCAN+U (U = 1 eV on Cr and 1 eV on V), from the harmonic vibrations at Γ and the Born charges, with those charges from Berry phases, and with the electronic permittivity in PBEsol+U (U = 2.8 eV on Cr and 2.4 eV on V)", "program": "dft", "known_error": "In our tests of r²SCAN on 200 measured infrared and Raman lines of 41 crystals, half of the frequencies were within 1.6% and nine in ten within 7%, soft ones worst, but no intensity was compared with a measurement; none of those tests was on a magnet or was in r²SCAN+U."}, "notes": ["By symmetry, the optical modes are 21A′ + 15A″, seen in both Raman and infrared spectra.", "Only a few kinds of bond are examined in naming a mode's motion, so it may also stretch others.", "The lines are at their harmonic, transverse frequencies. Stability away from Γ wasn't calculated. Intensities are areas, averaged over directions and for a mole of the formula as it's written. A relative one has the largest as 100. Brackets give the direction of the field that is absorbed. Only the main shares of the kinetic energy are given.", "HSE06, or a U, can also open a gap in a crystal that is really a metal, and an insulator's response then doesn't apply to it.", "The remaining notes are on the crystal's structure and ground state.", "Without a U, r²SCAN can turn an insulating sulfide or selenide with moments into a metal, as r²SCAN did GaV₄S₈ in our tests, though most such metals had no gap in HSE06 either.", "r²SCAN can give a metal moments that are too large, or that the real one lacks, and can choose the wrong order."], "caution": "Some of these results are doubtful; see the notes after them.", "values": {"infrared_active_lines": 36, "strongest_line_cm-1": null}, "structure": {"cell": {"a": 7.368, "c": 17.873}, "sites": [["Al", "3a", 0, 0, 0], ["Cr", "9b", 0.1578, 0.8422, 0.4587], ["V", "3a", 0, 0, 0.6047], ["Se", "3a", 0, 0, 0.3781], ["Se", "3a", 0, 0, 0.8659], ["Se", "9b", 0.1534, 0.8466, 0.7079], ["Se", "9b", 0.1687, 0.8313, 0.2037]], "relaxed_in": "r²SCAN", "starting_structure": "a guess, made by putting other elements into another crystal's structure, and relaxing or resizing it with learned potentials"}, "ground_state": {"method": "r²SCAN", "program": "dft", "energy_above_hull_meV_per_atom": 18, "magnetic_order": "ferromagnetic"}, "notes_on_the_results": {"notes": ["In r²SCAN the gap is under 0.3 eV, so the crystal was relaxed again in r²SCAN+U, with a U of 1 eV on Cr and 1 eV on V. These results are for that crystal, and the structure that is given is the one from which it began. The new cell is 1.4% larger, with the space group Cm, and its gap on the k-mesh is 0.41 eV. Any axes, sites and symmetries in these results are that group's. HSE06 gave no electronic permittivity. The response to a field didn't converge with the k-points of our usual mesh, and no finer one was run. So PBEsol stood in for HSE06, with a U of 2.8 eV on Cr and 2.4 eV on V. In our tests PBEsol+U's value was 8 to 34% above HSE06's in seven magnets, and 81% in one with a narrow gap, so it doesn't compare well with another crystal's in HSE06. In PBEsol+U the least direct gap is only 0.23 eV, under our limit of 0.3 eV, below which the response to a field may not be converged. So the spectrum's numbers are only as calculated, and none but the number of lines counts as a value.", "The second strongest line, at 348 cm⁻¹, is 94% as strong as the strongest, so a small error could make them change places.", "The Born charges, as means over directions and each element's atoms, are 2.61 for Al, 1.59 for Cr, 1.41 for V and −1.10 for Se. A line's dipole needn't follow from the mean Born charges, since their principal values run from 0.43 to 2.94 for Cr, from 0.50 to 2.76 for V and from −2.45 to 0.00 for Se.", "The highest longitudinal wave lies at 353 cm⁻¹.", "The crystal has no gap in r²SCAN, and a separate run found one of 0.25 eV in HSE06. That gap is from a start with the d or f orbitals filled another way, which ends 4 meV per atom below the usual start, with no atom moved. A run from such a start needn't keep the magnetic order.", "The remaining notes are on the crystal's structure and ground state.", "The gap depends on the magnetic order: on the k-points of the final runs in r²SCAN, an order with opposed spins at +5.9 meV per Cr or V atom has a gap of about 0.5 eV, where the given order has none.", "The V ions lie on a symmetry axis and, by a rough count from the net moment, may have their d level partly filled, and no run started from a Jahn–Teller distortion that alternates from ion to ion. So r²SCAN could have missed a gap that needs such a distortion, or an order of the orbitals or charges.", "The ground state's Fermi level lies about 0.2 eV above a gap of about 0.3 eV, with 1 electron between them for every 13 atoms."]}, "run_times": {"this_property": ["r²SCAN+U single point, 20 runs (13 atoms, spin-polarised): from 9 s (24 k-points, light settings) to 2.1 min (36 k-points) on 4 vCPUs, summing to 16 min.", "r²SCAN+U single point (13 atoms, 192 k-points, spin-polarised): 87 s on 16 vCPUs (AMD EPYC).", "r²SCAN+U search for the lowest filling of the orbitals, 3 runs (13 atoms, 2×2×2 k-mesh, spin-polarised, light settings): 9 s to 4.5 min each on 4 vCPUs, summing to 6.4 min.", "r²SCAN+U relaxation, 4 runs (13 atoms, spin-polarised): from 36 s (4×4×4 k-mesh, 8 steps) to 90 s (5×5×5 k-mesh, 5 steps) on 16 vCPUs, summing to 3.6 min.", "r²SCAN+U single point with band energies, 3 runs (13 atoms, 5×5×5 k-mesh, spin-polarised): from 25 s (bands at 34 k-points) to 58 s (bands at 143 k-points) on 16 vCPUs, summing to 2.1 min.", "r²SCAN+U finite-difference Γ-point phonons with their ground state (13 atoms, 5×5×5 k-mesh, spin-polarised): 16 min on 16 vCPUs (AMD EPYC).", "r²SCAN+U single point with Berry-phase polarisation, 47 runs (13 atoms, 5×5×5 k-mesh, spin-polarised): 20 s to 1.9 min each on 16 vCPUs, summing to 34 min.", "HSE06 single point (13 atoms, 3×3×3 k-mesh, spin-polarised): 4.7 min on 16 vCPUs (Intel Xeon).", "HSE06 DFPT permittivity and Born charges with their ground state (13 atoms, 3×3×3 k-mesh, spin-polarised): 36 min on 32 vCPUs (AMD EPYC).", "PBEsol+U single point, 15 runs (13 atoms, spin-polarised): from 11 s (36 k-points) to 64 s (5×5×5 k-mesh) on 4 vCPUs, summing to 6.3 min.", "PBEsol+U search for the lowest filling of the orbitals, 2 runs (13 atoms, 2×2×2 k-mesh, spin-polarised, light settings): 16 to 32 s each on 4 vCPUs.", "PBEsol+U single point with band energies, 4 runs (13 atoms, 5×5×5 k-mesh, spin-polarised): from 18 s (bands at 38 k-points) to 50 s (bands at 143 k-points) on 16 vCPUs, summing to 2.3 min.", "PBEsol+U DFPT permittivity and Born charges with their ground state (13 atoms, 5×5×5 k-mesh, 7×7×7 k-mesh for the density and further k-points of its own for the field's response, spin-polarised): 10 min on 32 vCPUs (Intel Xeon).", "Together these used 44 vCPU-hours."]}}